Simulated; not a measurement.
{"material": "P4₁32 Mo₃Al₂C(100) on Fm-3m TiN(100)", "family": "joints between two conductors", "design": {"substrate": "TiN", "film": "Mo3Al2C", "fit": 1}, "method": "One abrupt interface between two stoichiometric slabs in vacuum, at 0 K, with the film strained to the substrate. Indices are on the axes of each space group's standard setting. Each crystal was relaxed beforehand in r²SCAN+rVV10 in VASP. The learned potential PET-MAD ranked its faces and endings, and with D3 chose the arrangement, and but for magnetic metals and some other magnets set the film's thinning and inner displacements and each slab's far face, which DFT holds as they are. r²SCAN+rVV10 in our DFT code (PAW, 480 eV, dipole correction) relaxed up to 6 Å on each side of the interface, and the same atoms of each slab alone, for up to three pairs of endings. The values are those of the pair with the highest work of separation less the cost of its two cuts, which is the potential's less what the bare slabs gain in DFT.", "check_against_measurements": {"summary": "The works were compared with published values for 30 pairs. The 6 pairs of solid elements, whose values rest on estimated surface energies, were 0.27 J/m² off (root mean square), but the 24 of a metal on a carbide, nitride or boride, mostly measured as liquid drops and then raised by 28% (the median by which the solid metals' calculated surface energies exceed their liquids' measured surface tensions), were 1.3 J/m² too high on average, and their differences hardly beat predicting none (1.15 against 1.26 J/m²). The work functions of 41 faces, nearly all of elements, were 0.31 eV off, and 0.11 eV too low on average. Works between other compounds, and the distance, are unchecked. About a fifth of the library was added after this comparison: most of its magnets, ordered alloys and semimetals, every crystal of over 24 atoms, and those with Pr, Nd or a noble gas.", "properties": {"work of separation": {"bar": "missed, with an error in a change of 1.18 J/m², against a bar of 0.45 and 1.44 for predicting no change", "least_change_taken_as_resolved": "1.45 J/m²"}, "contact potential": {"bar": "missed, with an error in a change of 0.41 eV, against a bar of 0.30 and 0.82 for predicting no change", "least_change_taken_as_resolved": "0.45 eV"}}}, "warnings": ["Nothing tests how far the two crystals would react in time, or whether this interface could be grown. Other faces, endings or oxygen contents can give very different values."], "caution": "Some of these results are doubtful; see the notes after them.", "substrate": {"formula": "TiN", "space_group": "Fm-3m", "lattice_lengths_A": [4.233, 4.233, 4.233], "face": "(100)", "cells_in_the_ending": 1, "outer_planes_before_relaxing": "TiN, TiN at 2.1 Å", "on_the_relaxed_bare_face": "each element's outermost atom lies at a depth of 0.0 Å for N and 0.2 Å for Ti", "bare_work_function_eV": 2.86}, "film": {"formula": "Mo3Al2C", "space_group": "P4_132", "lattice_lengths_A": [6.846, 6.846, 6.846], "face": "(100)", "cells_in_the_ending": 1, "outer_planes_before_relaxing": "MoC, MoAl at 0.5 Å, MoAl at 1.3 Å, MoC at 1.7 Å", "on_the_relaxed_bare_face": "each element's outermost atom lies at a depth of 0.0 Å for Mo, 0.0 Å for Al and 0.3 Å for C", "note": "The lattice lengths are the unstrained crystal's, and the bare levels the strained film's.", "bare_work_function_eV": 4.25}, "fit": "1 cell of Mo₃Al₂C(100) on 5 of TiN(100), with [001] along [01-3], in 44.8 Å² and 102 atoms; the film is strained by −2.2% and −2.2% in the plane and +2.8% along its normal", "values": {"work_of_separation_J_per_m2": 3.11, "shortest_distance_across_A": 2.0, "contact_potential_eV": 1.39}, "standard_errors": {"work_of_separation_J_per_m2": 0.07, "contact_potential_eV": 0.03, "shortest_distance_across_A": 0.01}, "definitions": {"work_of_separation_J_per_m2": "The energy to part the interface into two relaxed slabs, with the film still strained.", "shortest_distance_across_A": "The shortest distance between an atom of the substrate and one of the film.", "contact_potential_eV": "The film's work function less the substrate's, on the bare faces that join.", "standard_errors": "Rough allowances for tied endings, a field in a slab, charge in r²SCAN's bands or a semimetal's gap on the k-mesh. They aren't statistical, and leave out the method's own error."}, "search": ["the learned potential PET-MAD, with D3's dispersion, relaxed 48 placings of 3 pairs of endings, and has a work of separation of 3.36 J/m² for this one", "TiN ends, before relaxing and in one cell of its face, in TiN, TiN at 2.1 Å", "Mo₃Al₂C ends, before relaxing and in one cell of its face, in MoC, MoAl at 0.5 Å, MoAl at 1.3 Å, MoC at 1.7 Å", "Mo₃Al₂C is chiral, and the search may have laid it in either hand"], "other_endings": ["in the same DFT with Mo₃Al₂C ending in MoAl, MoC at 0.5 Å, MoAl at 1.0 Å, MoAl at 1.8 Å, which ranks 0.08 J/m² behind: contact potential +1.46 eV and work of separation 2.96 J/m², with a bare work function of 4.32 eV for Mo₃Al₂C and Al–N nearest across (its joined cell's furthest atom, of Ti, moved 0.27 Å)", "in the same DFT with Mo₃Al₂C ending in MoAl, MoAl at 0.9 Å, MoC at 1.3 Å, MoAl at 1.8 Å, which ranks 0.36 J/m² behind: contact potential +1.51 eV and work of separation 2.71 J/m², with a bare work function of 4.37 eV for Mo₃Al₂C and Al–N nearest across (its joined cell's furthest atom, of Al, moved 0.90 Å)", "another pair of endings ties with the first, in this ranking or in the potential's alone, so its values could have come first"], "bonding": "shortest distance across 2.00 Å (Al–N, the film's atom first); contacts within 1.17 times their covalent radii and 0.7 Å of both atoms' shortest: Al–N 4.5 per nm² at 2.00–2.05 Å, Mo–N 6.7 per nm² at 2.03–2.58 Å, C–Ti 4.5 per nm² at 2.37–2.53 Å, Al–Ti 2.2 per nm² at 2.65 Å, Mo–Ti 6.7 per nm² at 2.75–3.20 Å", "structure": {"cell_A": [[2.993, 5.986, 0.0], [-5.986, 2.993, 0.0], [0.0, 0.0, 38.4]], "symbols": "Ti N Ti N Ti N Ti N Ti N Ti N Ti N Ti N Ti N Ti N Ti N Ti N Ti N Ti N Ti N Ti N Ti N Ti N Ti N Ti N Ti N Ti N Ti N Ti N Ti N Ti N Ti N Ti N Ti N Ti N Al Mo Mo Al Mo C Al Mo Mo Al Mo C Al Mo Mo Al Mo C Al Mo Mo Al Mo C Al Mo Mo Al Mo C Al Mo Mo Al Mo C Al Mo Mo Al Mo C", "substrate_atoms": 60, "positions_from_the_learned_potential_A": [[-1.5, 4.49, 7.43], [-2.99, 2.99, 7.25], [-3.0, 2.99, 9.43], [-1.5, 4.49, 9.41], [-1.5, 4.49, 11.51], [-2.99, 2.99, 11.54], [-2.99, 3.0, 13.65], [-1.5, 4.49, 13.64], [-1.49, 4.49, 15.76], [-2.99, 2.99, 15.75], [-2.96, 2.98, 17.83], [-1.5, 4.45, 17.85], [-1.5, 7.48, 7.43], [-2.99, 5.99, 7.25], [-3.0, 5.98, 9.43], [-1.5, 7.48, 9.41], [-1.5, 7.48, 11.51], [-2.99, 5.98, 11.54], [-3.0, 5.98, 13.64], [-1.5, 7.48, 13.63], [-1.5, 7.46, 15.75], [-3.0, 5.98, 15.79], [-3.08, 5.99, 18.04], [-1.49, 7.43, 17.74], [-4.49, 4.49, 7.43], [-5.98, 2.99, 7.25], [2.99, 5.98, 9.43], [-4.49, 4.49, 9.41], [-4.49, 4.49, 11.51], [-2.99, 8.98, 11.54], [2.99, 5.99, 13.64], [-4.49, 4.49, 13.64], [-4.49, 4.51, 15.74], [-2.99, 8.98, 15.73], [-2.99, 8.97, 17.81], [-4.5, 4.44, 17.79], [1.5, 4.49, 7.43], [0.0, 2.99, 7.25], [-0.0, 2.99, 9.43], [1.5, 4.49, 9.41], [1.49, 4.49, 11.51], [-0.0, 2.99, 11.54], [-0.0, 3.0, 13.65], [1.5, 4.49, 13.64], [1.49, 4.48, 15.73], [0.01, 3.0, 15.8], [0.05, 3.04, 18.07], [1.52, 4.55, 17.91], [-1.5, 1.49, 7.43], [0.0, 5.99, 7.25], [-0.0, 5.98, 9.43], [-1.5, 1.49, 9.41], [-1.5, 1.5, 11.51], [-0.0, 5.98, 11.54], [0.0, 5.98, 13.65], [-1.5, 1.5, 13.63], [-1.48, 1.51, 15.74], [0.0, 5.98, 15.75], [0.02, 5.94, 17.81], [-1.46, 1.53, 17.8], [-4.26, 3.39, 31.15], [-2.61, 1.41, 30.79], [-1.44, 4.61, 30.29], [1.4, 4.86, 30.46], [-2.0, 7.24, 29.65], [-1.15, 2.66, 29.98], [-4.01, 5.42, 29.56], [-0.27, 0.9, 29.27], [-2.89, 2.84, 28.59], [0.13, 6.04, 28.52], [-0.27, 3.39, 28.12], [-4.95, 2.62, 28.11], [-2.19, 5.34, 27.69], [2.22, 4.63, 27.53], [-4.7, 4.31, 26.88], [-1.47, 1.26, 26.76], [-1.16, 7.59, 26.38], [0.98, 3.33, 26.37], [-2.21, 3.53, 25.92], [0.03, 5.13, 25.8], [-3.27, 6.07, 25.15], [2.66, 5.81, 25.03], [0.03, 2.52, 24.64], [-1.24, 6.36, 24.64], [-4.05, 3.67, 24.12], [-2.45, 1.33, 24.08], [-1.49, 4.6, 23.45], [1.29, 4.6, 23.25], [-2.02, 7.36, 22.94], [-1.22, 2.6, 22.91], [-3.64, 5.45, 22.06], [-0.28, 0.81, 22.35], [-2.93, 2.83, 21.66], [0.02, 5.99, 21.57], [-0.08, 3.29, 21.29], [-5.05, 2.55, 21.21], [-1.75, 4.63, 19.89], [2.13, 4.96, 20.24], [-4.66, 4.15, 19.88], [-1.53, 1.49, 19.79], [-1.32, 7.32, 19.78], [-4.41, 6.08, 20.02]], "relaxed_positions_A": [[-1.5, 4.49, 7.43], [-2.99, 2.99, 7.25], [-3.0, 2.99, 9.43], [-1.5, 4.49, 9.41], [-1.5, 4.49, 11.51], [-2.99, 2.99, 11.54], [-2.99, 3.0, 13.65], [-1.5, 4.49, 13.64], [-1.51, 4.48, 15.76], [-3.01, 2.99, 15.76], [-2.99, 2.99, 17.83], [-1.5, 4.46, 17.85], [-1.5, 7.48, 7.43], [-2.99, 5.99, 7.25], [-3.0, 5.98, 9.43], [-1.5, 7.48, 9.41], [-1.5, 7.48, 11.51], [-2.99, 5.98, 11.54], [-3.01, 5.99, 13.63], [-1.5, 7.48, 13.64], [-1.5, 7.45, 15.77], [-3.01, 5.98, 15.8], [-3.08, 6.01, 18.06], [-1.49, 7.43, 17.76], [-4.49, 4.49, 7.43], [-5.98, 2.99, 7.25], [2.99, 5.98, 9.43], [-4.49, 4.49, 9.41], [-4.49, 4.49, 11.51], [-2.99, 8.98, 11.54], [2.98, 5.99, 13.64], [-4.49, 4.49, 13.64], [-4.5, 4.49, 15.76], [-3.0, 8.97, 15.75], [-3.02, 8.96, 17.82], [-4.51, 4.44, 17.8], [1.5, 4.49, 7.43], [0.0, 2.99, 7.25], [-0.0, 2.99, 9.43], [1.5, 4.49, 9.41], [1.49, 4.49, 11.51], [-0.0, 2.99, 11.54], [0.01, 2.99, 13.63], [1.49, 4.49, 13.63], [1.49, 4.48, 15.72], [-0.0, 3.0, 15.79], [0.07, 3.03, 18.1], [1.49, 4.53, 17.9], [-1.5, 1.49, 7.43], [0.0, 5.99, 7.25], [-0.0, 5.98, 9.43], [-1.5, 1.49, 9.41], [-1.5, 1.5, 11.51], [-0.0, 5.98, 11.54], [-0.0, 5.97, 13.65], [-1.5, 1.5, 13.63], [-1.49, 1.53, 15.75], [0.0, 5.98, 15.76], [0.02, 5.9, 17.81], [-1.48, 1.52, 17.83], [-4.24, 3.4, 31.25], [-2.59, 1.42, 30.9], [-1.43, 4.62, 30.39], [1.41, 4.87, 30.56], [-1.98, 7.25, 29.75], [-1.14, 2.67, 30.08], [-3.99, 5.43, 29.66], [-0.25, 0.91, 29.37], [-2.87, 2.85, 28.69], [0.15, 6.05, 28.62], [-0.25, 3.4, 28.22], [-4.93, 2.62, 28.21], [-2.18, 5.35, 27.8], [2.24, 4.64, 27.63], [-4.68, 4.32, 26.99], [-1.45, 1.27, 26.86], [-1.14, 7.6, 26.48], [1.0, 3.34, 26.47], [-2.2, 3.54, 26.03], [0.04, 5.14, 25.9], [-3.25, 6.08, 25.25], [2.68, 5.82, 25.13], [0.03, 2.53, 24.74], [-1.24, 6.41, 24.72], [-4.02, 3.69, 24.19], [-2.43, 1.34, 24.14], [-1.44, 4.61, 23.55], [1.33, 4.6, 23.3], [-1.99, 7.36, 22.96], [-1.18, 2.62, 22.98], [-3.58, 5.43, 22.1], [-0.21, 0.83, 22.44], [-2.91, 2.85, 21.75], [-0.01, 5.96, 21.59], [-0.1, 3.25, 21.29], [-4.98, 2.6, 21.24], [-1.75, 4.6, 19.87], [2.17, 4.93, 20.35], [-4.64, 4.16, 19.89], [-1.53, 1.49, 19.83], [-1.31, 7.33, 19.79], [-4.33, 6.06, 20.07]], "largest_force_eV_per_A": 0.057}, "notes_on_the_results": {"warnings": ["The joined cell has rearranged, moving an atom of Al in Mo₃Al₂C by 1.2 Å, and another search could end elsewhere."]}, "run_times": ["structure search with the learned potential PET-MAD and D3 (102 atoms): 195 s on 16 vCPUs (AMD EPYC).", "r²SCAN+rVV10 relaxation of a slab in our DFT code, 7 runs (42 to 102 atoms): 50 to 271 s each on 16 vCPUs (AMD EPYC, Intel Xeon).", "r²SCAN+rVV10 single point of a slab in our DFT code, 7 runs (42 to 102 atoms): 32 to 477 s each on 16 vCPUs (AMD EPYC, Intel Xeon)."]}